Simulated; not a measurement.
{"formula": "TiTaB", "space_group": "Cmcm", "property": "relaxed structure and formation energy", "method": {"name": "r²SCAN", "program": "dft", "known_error": "On alloys and other crystals with few anions or none in our tests, it missed measured formation enthalpies by 0.05 eV per atom and volumes by 1.5% on average. Its competing phases and elements may have used any of our builds. Put on one zero, their energies agreed within 0.13 meV per atom in nine of ten, but about one magnetic run in fifty ended in another state."}, "notes": ["A learned potential took the relaxation's first steps, and DFT finished it. No distortion of lower symmetry was looked for, except any that an order of spins or orbitals brings, so the crystal may be unstable against one.", "The values with spin–orbit coupling rest on a further run, with no atom moved and the spins started along c. All the others leave it out.", "The hull is built from a list of measured and predicted phases of these elements, in the same method. Most of those were relaxed by a learned potential and then loosely by DFT, which in a few left the potential's cell as it was.", "In our tests the cohesive energies of 22 transition metals missed by 0.4 eV per atom on average, and a compound carries its elements' errors in proportion.", "The states at the Fermi level are averaged over about 0.1 eV.", "The formation energy is relative to ω-Ti (lower in r²SCAN than its usual form), bcc Ta and α-rhombohedral B.", "Our list of phases has no other structure of this formula, so none was compared.", "r²SCAN can give a metal moments that are too large, or that the real one lacks, and can choose the wrong order."], "caution": "Some of these results are doubtful; see the notes after them.", "values": {"formation_energy_eV_per_atom": -0.546, "energy_above_hull_meV_per_atom": 67, "cohesive_energy_eV_per_atom": 6.82, "band_gap_eV": 0.0, "states_at_fermi_level_per_eV_per_atom": 0.48, "unenhanced_sommerfeld_coefficient_mJ_per_K2_per_mol_of_atoms": 1.13, "density_g_per_cm3": 9.98, "volume_Å3_per_atom": 13.3, "magnetic_order": "ferromagnetic", "kind_of_order_is_decided_in_this_method": false, "net_moment_μB_per_formula_unit": 0.92, "formation_energy_with_spin_orbit_eV_per_atom": -0.546, "band_gap_with_spin_orbit_eV": 0.0, "states_at_fermi_level_with_spin_orbit_per_eV_per_atom": 0.49, "dimensions_of_bonding": 3, "is_polar": false, "nearest_neighbours_Å": {"B–B": 1.86, "Ta–B": 2.4, "Ti–B": 2.55}, "neighbours": {"Ti": "1 B at 2.55 Å, 8 Ti (4 at 2.81, 2 at 3.13 and 2 at 3.27 Å) and 5 Ta (4 at 2.87 and 1 at 3.43 Å)", "Ta": "6 B (4 at 2.40 and 2 at 2.43 Å), 5 Ti (4 at 2.87 and 1 at 3.43 Å) and 6 Ta (2 at 3.03, 2 at 3.13 and 2 at 3.27 Å)", "B": "2 B at 1.86 Å (114° apart), 6 Ta (4 at 2.40 and 2 at 2.43 Å) and 1 Ti at 2.55 Å"}, "lowest_mixture_of_other_formulas": [{"formula": "Ta3B2", "space_group": "P4/mbm", "share_of_atoms": 0.417, "formation_energy_eV_per_atom": -0.741, "structure_is_from": "the Materials Project"}, {"formula": "TiTaB2", "space_group": "Amm2", "share_of_atoms": 0.333, "formation_energy_eV_per_atom": -0.912, "structure_is_by_analogy": true}, {"formula": "Ti", "share_of_atoms": 0.25}], "energy_above_that_mixture_meV_per_atom": 67}, "structure": {"cell": {"a": 3.272, "b": 15.566, "c": 3.133}, "sites": [["Ti", "4c", 0, 0.1963, 0.25], ["Ta", "4c", 0, 0.4168, 0.25], ["B", "4c", 0, 0.0324, 0.25]], "relaxed_in": "r²SCAN", "before_relaxation": {"source": "a calculated one from the Alexandria database", "space_group": "Cmcm", "cell": {"a": 3.266, "b": 15.717, "c": 3.136}, "sites": [["Ti", "4c", 0, 0.1967, 0.25], ["Ta", "4c", 0, 0.417, 0.25], ["B", "4c", 0, 0.0319, 0.25]]}}, "notes_on_the_results": {"notes": ["The magnetic order is undecided, since the lowest states are too close to rank with confidence."]}, "run_times": {"relaxation_and_ground_state": ["The learned potential PET-MAD, first guess at the structure, which DFT may not use (6 atoms): 12 s on 4 vCPUs (Intel Xeon).", "r²SCAN single point, 9 runs: from 5 s (6 atoms, 432 k-points, light settings) to 37 s (12 atoms, 216 k-points, spin-polarised, light settings) on 4 vCPUs (Intel Xeon), summing to 2.5 min.", "r²SCAN single point, 8 runs (spin-polarised): from 11 s (12 atoms, 240 k-points, light settings) to 44 s (24 atoms, 132 k-points, light settings) on 16 vCPUs (Intel Xeon), summing to 2.9 min.", "r²SCAN relaxation, 5 runs (spin-polarised): from 5 s (6 atoms, 480 k-points, 5 steps) to 29 s (12 atoms, 576 k-points, 5 steps) on 16 vCPUs, summing to 89 s.", "r²SCAN single point, 2 runs (spin-polarised, light settings): 59 s (12 atoms, 216 k-points) and 81 s (6 atoms, 432 k-points) on 4 vCPUs (Intel Xeon).", "r²SCAN single point with band energies (6 atoms, 1,152 k-points, bands at 429 k-points, spin-polarised): 8 s on 16 vCPUs (AMD EPYC).", "r²SCAN single point with density of states (6 atoms, 240 k-points, 1,920-point k-mesh for the density of states, spin-polarised): 5 s on 16 vCPUs (AMD EPYC).", "r²SCAN+SOC single point with density of states (6 atoms, 240 k-points, 1,920-point k-mesh for the density of states): 11 s on 16 vCPUs (AMD EPYC).", "Together these used 97 vCPU-minutes."]}}